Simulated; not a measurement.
{"step": "SiCl2OCH3* → CH3O* + SiCl2*", "face": "HfSi(210)", "about": "Part of a network of reactions for the thermal atomic layer deposition of HfSi on itself. The slab was cut from the crystal at rev-vdW-DF2's lattice (a = 6.878, b = 3.778, c = 5.234 Å), and is 6.0 Å thick, with its lowest 42% of atoms held and Si outermost. In rev-vdW-DF2 it had the lowest surface energy of 39 endings of 9 low-index faces that aren't polar, each in its smallest cell, at chemical potentials midway between those of the film's equilibria with its two neighbouring solids. In rev-vdW-DF2's tests of this slab with Cl, CO and an adatom, a finer k-mesh than the energies' moved an energy of adsorption by up to 0.004 eV (0.2%), a wider cell (where the site was the same) by 0.009 eV (0.5%), and more held layers by 0.07 eV (4.1%), where the percentages are of those energies' mean size.", "method": "Plane-wave PAW DFT in our DFT code. rev-vdW-DF2 made the structures and vibrations, from starts that learned potentials proposed, and r²SCAN+rVV10, optB88-vdW and RPBE are single points on those structures. optB88-vdW is close kin to rev-vdW-DF2, so their agreement shows little, and RPBE has no dispersion, so it binds large fragments too weakly. A star marks what is adsorbed. Each fragment is alone in its cell on a clean face, where a film that grows is crowded and rough. Energies are electronic, with no zero-point energy unless they say so. The slab is Hf24Si24, with its lowest 20 atoms held, in a cell of 1.07 nm² by 22.5 Å, with a dipole correction. Its k-mesh is 2×2 shifted for structures and 3×3 for energies, which are extrapolated from a Gaussian smearing of 0.2 eV. Each energy had a search for lower electronic states. rev-vdW-DF2's also tested for a magnet, and the other methods have spin only where it found one. Wavenumbers are with the slab held still, so by the reduced mass the stretch of a bond to one of its atoms is too low, by up to about half where that atom is much the lighter. Reactants and products are each at their lowest found, and apart, from runs that aren't among those timed here. Atoms count as bonded within 1.22 times the sum of their covalent radii plus 0.1 Å, and hollows of different stacking aren't told apart.", "search": "The learned potential PET-MAD began 18 scans and 40 guesses with the bonds half made, and refined the lowest, which it also tried at 24 other places. Another learned potential climbed from 32 copies of the lowest tops. DFT tried 3 of the lowest paths, and a lower one may exist. Moves between sites and conformers are taken to be faster than the step. One calculator jumped between all these structures, which is the likely cause of any warning on its trajectory's energy.", "known_errors": ["Against 15 barriers of small molecules on Ru, Rh, Ir and NiAl, derived from measurements (three are those of functionals that match molecular beams, one of them RPBE), the mean absolute error was 0.41 eV (46% of the mean size) in rev-vdW-DF2, 0.50 (55%) in r²SCAN+rVV10, 0.35 (39%) in optB88-vdW and 0.16 (18%) in RPBE. On average rev-vdW-DF2 put the 7 from the gas 0.56 eV (77%) too low, the 5 splittings on the surface 0.29 eV (31%) too low and the 3 recombinations 0.28 eV (22%) too high. In rev-vdW-DF2, 29 differences between them of over 0.2 eV (0.87 on average) were 58% off, and 86% had the right sign. So rev-vdW-DF2 missed our pass mark (0.2 eV and 25%, with differences under 50% off and 85% right in sign). RPBE met it. Trends between faces are barely tested. No measured case had a halogen, a precursor or a large ligand, or was on Mo or a silicide.", "A random 162 steps were searched again on PET-MAD alone, about three times as hard and from another seed. In rev-vdW-DF2 its top was over 0.1 eV lower (about 14% of a typical barrier) in 24, and that much higher in 11. Only 10 of the lower ones were converged saddles that lead to the products, and those were at most 0.5 eV lower.", "As a test of the program alone, VASP made r²SCAN+rVV10 single points on the same structures for 1099 steps of smaller fragments without spin. Its barriers differed from our DFT code's by a mean 0.004 eV (0.6% of their mean size), and by at most 0.03."], "outcome": "The top is a saddle that was converged on DFT's forces, with a negative curvature along its mode. DFT relaxations from its two sides gave the structures before and after it. Those could stop at 0.05 eV/Å, so either may be a shelf and no true minimum.", "top_above_the_reactants_eV": {"rev-vdW-DF2": 0.6, "r²SCAN+rVV10": 0.74, "optB88-vdW": 0.6, "RPBE": 0.52, "range": "0.22 eV, 36% of their mean size (0.14 eV without RPBE)"}, "reaction_energy_eV": {"rev-vdW-DF2": 0.12, "r²SCAN+rVV10": 0.27, "optB88-vdW": 0.14, "RPBE": 0.06, "range": "0.21 eV, 142% of their mean size (0.15 eV without RPBE)", "signs": "agree"}, "rates": {"about": "By transition-state theory, at kT/h over the highest in free energy of the top and the two sides, with no tunnelling, diffusion or count of equivalent paths. Where two fragments meet, a constant is per site, and is to be multiplied by both coverages. The adsorbate's atoms vibrate harmonically on a rigid slab, with imaginary modes and those under 50 cm⁻¹ raised to that, which understates the entropy of what is loosely bound.", "°C": [200, 300, 400], "forward": {"rev-vdW-DF2_zero_point_change_to_the_top_eV": -0.04, "rev-vdW-DF2_prefactor_over_the_top_at_300_°C_per_s": "1.9e+13", "log10_rate_constant_per_s": {"rev-vdW-DF2": [7.2, 8.3, 9.1], "r²SCAN+rVV10": [5.8, 7.1, 8.1], "optB88-vdW": [7.3, 8.4, 9.1], "RPBE": [8.1, 9.1, 9.7], "range": [2.3, 2.0, 1.6], "range_without_RPBE": [1.5, 1.3, 1.0]}}, "backward": {"rev-vdW-DF2_zero_point_change_to_the_top_eV": 0.0, "rev-vdW-DF2_prefactor_over_the_top_at_300_°C_per_s": "1.7e+12", "log10_rate_constant_per_s": {"rev-vdW-DF2": [7.1, 8.0, 8.6], "r²SCAN+rVV10": [7.2, 8.1, 8.7], "optB88-vdW": [7.3, 8.2, 8.8], "RPBE": [7.3, 8.2, 8.8], "range": [0.2, 0.2, 0.2], "range_without_RPBE": [0.2, 0.2, 0.2]}}}, "in_rev-vdW-DF2": {"apart": {"SiCl2OCH3*": "O to 1 Hf; Si to 2 Hf; Cl to 1 Hf", "CH3O*": "O to 1 Hf", "SiCl2*": "Cl to 1 Hf (×2); Si to 3 Hf and 1 Si"}, "along_the_path": {"before": {"eV_against_the_top_on_the_structures_mesh": -0.6, "parting_O5–Si6_Å": 1.76, "bonded": "O to 1 Hf; Si to 2 Hf; Cl to 1 Hf"}, "top": {"eV_against_the_top_on_the_structures_mesh": 0.0, "parting_O5–Si6_Å": 2.66, "bonded": "O to 1 Hf; Si to 1 Hf; Cl to 1 Hf"}, "after": {"eV_against_the_top_on_the_structures_mesh": -0.28, "parting_O5–Si6_Å": 4.01, "bonded": "O to 1 Hf; Si to 2 Hf and 1 Si; Cl to 1 Hf"}}, "at_the_top": {"bonds_to_the_slab_Å": {"O5–Hf(s)": [1.97], "Si6–Hf(s)": [2.54], "Cl8–Hf(s)": [2.77]}, "own_bonds_Å": {"C1–H2": 1.1, "C1–H3": 1.1, "C1–H4": 1.1, "C1–O5": 1.42, "Si6–Cl7": 2.09, "Si6–Cl8": 2.23}, "bader_charge_e": -0.95, "bader_charges_e": {"C1": 0.51, "H2": 0.02, "H3": 0.03, "H4": 0.01, "O5": -1.17, "Si6": 1.1, "Cl7": -0.72, "Cl8": -0.73}, "work_function_eV": {"clean": 4.4, "with_it": 4.47}, "d_band_centre_of_the_bonded_atoms_when_clean_eV": 1.4, "largest_move_of_a_slab_atom_Å": 0.38, "wavenumbers_cm-1": "137i 48 53 62 81 91 120 145 161 182 196 214 347 416 512 1072 1133 1139 1419 1432 1440 2908 2973 2991", "structure_Å": "C1 0.00 0.00 3.02; H2 -0.92 0.60 3.10; H3 0.64 0.21 3.89; H4 -0.27 -1.07 3.02; O5 0.69 0.33 1.83; Si6 3.10 -0.77 1.60; Cl7 3.52 0.07 3.47; Cl8 2.56 -2.82 2.29; Hf(s) 0.59 0.82 -0.07; Hf(s) 3.57 -0.45 -0.88; Hf(s) 2.93 -3.72 -0.30"}}, "run_times": ["a search for a fragment's poses with the learned potential PET-MAD (56 atoms): 423 s on 16 vCPUs (Intel Xeon).", "a search for a step's saddles with the learned potential PET-MAD (56 atoms): 571 s on 16 vCPUs (AMD EPYC).", "rev-vdW-DF2 search for a saddle and its ends in our DFT code, with the learned potential PET-MAD choosing the steps, 2 runs (56 atoms): 365 to 421 s each on 16 vCPUs (AMD EPYC).", "rev-vdW-DF2 relaxation of a slab in our DFT code (48 atoms): 69 s on 16 vCPUs (Intel Xeon).", "rev-vdW-DF2 single point on a slab in our DFT code, with a search for lower electronic states, 3 runs (48 to 56 atoms): 25 to 612 s each on 16 vCPUs (Intel Xeon).", "r²SCAN+rVV10 single point on a slab in our DFT code, with a search for lower electronic states, 2 runs (48 to 56 atoms): 90 to 220 s each on 16 vCPUs (AMD EPYC, Intel Xeon).", "optB88-vdW single point on a slab in our DFT code, with a search for lower electronic states, 2 runs (48 to 56 atoms): 50 to 92 s each on 16 vCPUs (AMD EPYC, Intel Xeon).", "RPBE single point on a slab in our DFT code, with a search for lower electronic states, 2 runs (48 to 56 atoms): 24 to 42 s each on 16 vCPUs (AMD EPYC).", "searches for saddles and their ends with a learned potential, and not DFT (56 atoms): 20 s on one shared H100.", "rev-vdW-DF2 force constants of an adsorbate by finite differences in our DFT code, 2 runs (56 atoms): 328 to 426 s each on 16 vCPUs (AMD EPYC, Intel Xeon)."]}